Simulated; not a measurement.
{"formula": "Cu3SbS4", "space_group": "Pmn2_1", "property": "point defect", "of": {"defect": "W on Sb's site"}, "method": {"name": "r²SCAN supercell at one k-point, searched from several starting structures in PBEsol, corrected for its size, and set against HSE06's band edges", "program": "VASP 6.6.1, with our DFT code for the band edges and the permittivity, and pydefect 0.10.1 for the correction", "known_error": "Twenty donors' levels were 0.15 eV from measured ones on average, but the seven deeper than 0.1 eV were 0.4 off and the worst 1.4; formation energies were 0.5 eV off for Schottky and Frenkel pairs, nearly all in halides, and a like calculation of neutral oxygen vacancies was 0.8 eV off; those tests had no host whose gap r²SCAN closes."}, "notes": ["Charges from +1 to −1 were calculated, in a supercell of 64 atoms whose images lie 11.8 Å apart. There, at one mean-value k-point, away from Γ, VASP relaxed ten defect structures with PBEsol, and then, with r²SCAN, the best at each charge that the defect held. A relaxation stops, often at its first step in the second functional, once it is predicted to gain under 4 meV more in the first or 8 meV in the second, and that gain is counted. One that runs out of steps may have up to 50 meV left. The size correction (after Kumagai and Oba) uses a static permittivity of 19 to 26 by axis, from our DFT code's perturbation theory with r²SCAN. That functional gives this crystal next to no gap, so the permittivity is a rough one, from a coarse k-mesh that avoids the points of high symmetry.", "Where W has a partly filled d or f shell, its levels are less sure, since r²SCAN misplaces such a shell.", "Spin–orbit coupling is left out, though it is strong in the 5d shell of W, so any level or spin that involves that shell is less sure.", "The remaining notes are on the crystal's structure and ground state.", "A real form can lie above another if it is made at high pressure or temperature. DFT can also misrank two forms, as r²SCAN puts rutile above anatase, and hcp Co above bcc.", "r²SCAN puts Cu's and Ag's filled d levels too high, so such a compound's gap is typically 0.6 to 1.1 eV too narrow, and can close."], "caution": "Some of these results are doubtful; see the notes after them.", "values": {"host_band_gap_eV": 0.47, "stable_charges": [0, -1], "further_charges_may_be_stable": true, "transition_levels": [{"charges": "0/-1", "above_valence_band_eV": null, "below_conduction_band_eV": null}], "formation_energy_with_fermi_level_at_valence_band_top_eV": {"0": null, "-1": 1.56}, "formation_energy_with_fermi_level_in_mid_gap_eV": 1.32, "growth_for_these_energies": {"favours_the_defect": "most", "chemical_potentials_from_elements_at_0_K_eV": {"W": -2.72, "Sb": -0.85}, "in_equilibrium_with": ["the phases into which the crystal would decompose, in its place", "elemental S", "solid Cu₉Sb₄S₁₂ (structure by analogy)", "solid CuS from our own calculations", "solid WS₂ from the Materials Project"]}}, "structure": {"cell": {"a": 7.551, "b": 6.544, "c": 6.266}, "sites": [["Cu", "2a", 0, 0.1664, 0], ["Cu", "4b", 0.2514, 0.3316, 0.499], ["Sb", "2a", 0, 0.8333, 0.5026], ["S", "2a", 0, 0.1802, 0.6356], ["S", "2a", 0, 0.8324, 0.1145], ["S", "4b", 0.2388, 0.3428, 0.1352]], "relaxed_in": "r²SCAN", "starting_structure": "a calculated one from the Materials Project"}, "ground_state": {"method": "r²SCAN", "program": "our DFT code", "energy_above_hull_meV_per_atom": 21, "magnetic_order": "none"}, "notes_on_the_results": {"notes": ["Aligned by the mean electrostatic potential, HSE06's valence-band top lies 0.61 eV below r²SCAN's, and its conduction-band bottom 0.13 eV below r²SCAN's, whose gap is 0.00 eV with the supercell's settings. Since its bands meet or nearly do, r²SCAN's edges needn't be the same states as HSE06's, so whatever rests on them is rough. Unless it is said below, a deep level stays put while those edges move, so its depth changes by that edge's shift.", "The level (0/−1) isn't settled: at a charge of 0, not every starting structure settled in the search for a distortion that traps its hole. It isn't known whether the defect can turn positive.", "At a charge of −1, it has 4 S at 2.25 Å, where Sb had 4 S at 2.43 Å.", "These energies put the crystal 21 meV per atom above its competing phases of other formulas, which is within the functional's error, so it is taken as level with them, which narrows the chemical potentials' range or fixes them.", "These further numbers aren't settled. With a calculated band mass of 10 free-electron masses, a hydrogen-like model would bind the hole at a charge of 0 by roughly 0.29 eV, though it doesn't hold for so tight an orbit.", "These numbers aren't settled, and are only for information. With the Fermi level at the valence-band top, the formation energy came out at 1.45 eV or less at a charge of 0. A bound isn't a run's energy, but that of the next charge with a weakly bound carrier added.", "Each charge's spin was chosen at a k-point that splits degenerate levels, and in PBEsol unless another came close there, so a higher one may be the true one. With so narrow a gap in r²SCAN the bands are far from parabolic, so the band mass is rough, and so is a shallow level's depth. Only the nearest neighbours are listed, so longer bonds may be left out.", "The remaining notes are on the crystal's structure and ground state.", "Another structure of this formula, a measured one (COD 9011133) in space group I-42m, lies 7 meV per atom below the crystal."]}, "run_times": {"this_property": ["Our DFT code, r²SCAN single point (16 atoms, 36 k-points): 13 s on 4 vCPUs (AMD EPYC).", "Our DFT code, HSE06 single point with band energies, 2 runs (16 atoms, 54 k-points, bands at 4 k-points): 3.1 to 3.6 min each on 16 vCPUs (AMD EPYC).", "Our DFT code, HSE06 single point (16 atoms, 54 k-points): 1.7 min on 16 vCPUs (AMD EPYC).", "Our DFT code, r²SCAN single point with band energies (16 atoms, 64 k-points, bands at 4 k-points): 17 s on 4 vCPUs (AMD EPYC).", "Our DFT code, r²SCAN DFPT permittivity and Born charges with their ground state (16 atoms, 36 k-points): 4.6 min on 16 vCPUs (AMD EPYC).", "Our DFT code, r²SCAN DFPT Γ-point phonons with their ground state (16 atoms, 36 k-points): 47 min on 16 vCPUs (AMD EPYC).", "pydefect, finite-size charge corrections, 9 runs: 2 to 3 s each on 4 vCPUs (AMD EPYC), summing to 23 s.", "Its runs, timed or not, include those on the perfect crystal, and any on an element, but not those behind its hull of competing phases."]}}